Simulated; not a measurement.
{"formula": "SnS2", "space_group": "P-3m1", "property": "the elastic constants, and the bulk, shear and Young's moduli", "method": {"name": "small strains, starting from the crystal as relaxed in MS2", "program": "VASP 6.6.1", "run_in": "MS2", "as_run": ["VASP strained the relaxed crystal, in MS2."], "by_quantity": ["bulk modulus: MS2, Hill's mean"], "in_general": "The cell is strained slightly along each independent direction, its atoms are relaxed, and the elastic constants are read from the stresses, in the ground state's own method and magnetic order. The moduli are Hill's means for a dense polycrystal at 0 K. They say how a perfect crystal gives at first, and nothing of when it yields or breaks. Our DFT code, VASP or ABINIT gives the forces and stresses, and our own scripts fit the constants to them. Outside our DFT code they also relax the atoms, and they correct VASP's stress for its cutoff."}, "notes": ["VASP strained the relaxed crystal, in MS2."], "caution": "Some of these results are doubtful; see the notes after them.", "values": {"bulk_modulus_in_GPa": 20, "shear_modulus_in_GPa": 14, "Young's_modulus_in_GPa": 34}, "structure": {"cell": {"a": 3.68, "c": 6.493}, "sites": [["Sn", "1a", 0, 0, 0], ["S", "2d", "1/3", "2/3", 0.2262]], "relaxed_in": "MS2", "starting_structure": "a measured one from the Crystallography Open Database"}, "notes_on_the_results": {"notes": ["Elastic constants in GPa (atoms relaxed under strains of about 1%, x along a and y in the plane of a and b): C₁₁ = 114, C₁₂ = 27.4, C₁₃ = 2.2, C₃₃ = 7.7, C₄₄ = 2.6, C₁₄ = −0.1.", "A polycrystal, by Hill's mean: bulk modulus 20.2 GPa, shear modulus 14.1 GPa, Young's modulus 34.3 GPa, Poisson's ratio 0.22. The crystal is so anisotropic that the mean is only a rough guide, since Reuss's and Voigt's bounds put the bulk modulus between 7.3 and 33.2 GPa and the shear modulus between 5.0 and 23.2 GPa."]}, "run_times": {"this_calculation": ["The learned potential PET-OMat, finite-difference Hessian to precondition DFT's relaxation, 5 runs (3 atoms): 10 to 13 s each on 4 vCPUs (AMD EPYC), summing to 59 s.", "VASP, MS2 relaxation in a fixed cell for the elastic constants, 4 runs (3 atoms, 288 k-points): from 57 s (2 steps) to 2.0 min (3 steps) on 16 vCPUs, summing to 6.8 min.", "VASP, MS2 relaxation in a fixed cell for the elastic constants (3 atoms, 288 k-points, 1 step): 50 s on 4 vCPUs (AMD EPYC).", "Together these used 1.9 vCPU-hours."]}}